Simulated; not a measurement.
{"formula": "HfSiO4", "space_group": "I4_1/amd", "property": "a dopant's or impurity's charge states, levels and formation energy", "of": {"defect": "Mo on Hf's site"}, "series": ["Guests on Hf's site in HfSiO4 (I4_1/amd)", "Mo on Hf's site in different crystals"], "results": {"r²SCAN": {"method": {"name": "r²SCAN supercell at one k-point, searched from several starting structures in PBEsol, corrected for its size, and set against HSE06's band edges, with the energies of the states that are stable or nearly so from a larger supercell of 252 atoms", "program": "VASP 6.6.1 for the supercells and the alignment of the band edges, and our DFT code for the host's permittivities, gap in HSE06 and competing phases, with our own scripts for the search, the relaxations and the size correction", "known_error": "As it's run here, against 33 measured levels of 4d and 5d metals on a site (21 in Si or Ge), this method was 0.18 eV off on average, or 14% of the gap (35% at worst), and mostly too high, where guessing mid-gap is 26% off. Any that it didn't find in the gap (5) count as at its edge. That passed our mark. The tests of the method as it's run here weren't blind: the calculation, and our rules for which values count, were refined after results on those cases had been seen, though nothing was fitted to them. Formation energies were checked only for 8 interstitial 3d metals in Si, and were 0.43 eV (16%) from measured ones on average, and mostly too low.", "formation_energies": "They are VASP's, all lowered by 0.28 eV, which is our DFT code's difference from it on single points at a charge of 0, each with its own elements. That is because VASP's PAW files here are lighter. At a charge of −4 the shifted energy still lies about 0.14 eV below our DFT code's."}, "values": {"host_band_gap_in_HSE06_eV": 7.25, "stable_charges": [2, 1, 0, -1, -4], "further_charges_may_be_stable": true, "transition_levels": [{"charges": "+2/+1", "above_valence_band_eV": 1.95, "below_conduction_band_eV": 5.3}, {"charges": "+1/0", "above_valence_band_eV": 3.11, "below_conduction_band_eV": 4.13}, {"charges": "0/-1", "above_valence_band_eV": 4.4, "below_conduction_band_eV": 2.84}, {"charges": "-1/-4", "above_valence_band_eV": 6.58, "below_conduction_band_eV": 0.67}], "formation_energy_with_fermi_level_at_valence_band_top_eV": {"+2": -3.33, "+1": -1.39, "0": 1.73, "-1": 6.12, "-2": 12.78, "-3": 19.48, "-4": 25.86}, "formation_energy_with_fermi_level_in_mid_gap_eV": 1.73, "growth_for_these_energies": {"favours_the_defect": "most", "chemical_potentials_from_elements_at_0_K_eV": {"Mo": -2.09, "Hf": -7.4}, "in_equilibrium_with": ["solid MoO₂ from the Materials Project", "solid SiO₂ from the Materials Project"]}, "unpaired_electrons": {"+2": 0, "+1": 1, "0": 2, "-1": 3, "-4": 2}, "capture_of_a_carrier": {"charge_before": 1, "captures": "electron", "zero_phonon_line_eV": 4.14, "relaxation_energy_eV": 1.44, "mean_phonon_energy_meV": 62, "huang_rhys_factor": 23.1, "classical_barrier_to_nonradiative_capture_eV": 1.27, "emission_peak_if_radiative_eV": 2.7, "emission_width_at_300_K_eV": 0.77}}, "bader_charges": {"method": "Bader's partition of r²SCAN's density in our DFT code, on VASP's structures and spins, in units of e. They are usually much smaller than formal charges.", "by_the_cell's_charge": {"+2": {"guest": 2.91, "atom_that_it_replaces": 2.81, "nearest_neighbours": [{"element": "O", "count": 8, "mean_charge": -1.38, "in_the_perfect_crystal": -1.53}]}, "+1": {"guest": 2.69, "atom_that_it_replaces": 2.81, "nearest_neighbours": [{"element": "O", "count": 8, "mean_charge": -1.43, "in_the_perfect_crystal": -1.53}]}, "0": {"guest": 2.41, "atom_that_it_replaces": 2.81, "nearest_neighbours": [{"element": "O", "count": 7, "mean_charge": -1.48, "in_the_perfect_crystal": -1.53}]}, "−1": {"guest": 2.02, "atom_that_it_replaces": 2.81, "nearest_neighbours": [{"element": "O", "count": 6, "mean_charge": -1.51, "in_the_perfect_crystal": -1.53}]}, "−4": {"guest": 0.95, "atom_that_it_replaces": 2.81, "nearest_neighbours": [{"element": "Si", "count": 1, "mean_charge": 2.56, "in_the_perfect_crystal": 3.32}, {"element": "O", "count": 5, "mean_charge": -1.52, "in_the_perfect_crystal": -1.53}]}}}, "second_code": {"method": "Our DFT code repeated the stable states in r²SCAN as single points on VASP's structures and spins, with its own PAW files and its own energies of the elements. It then searched each for a lower electronic state, with the spin free and the atoms held. The structures, the band edges, any change in a larger supercell and any hydrogen-like estimate are taken from the first calculation, so those aren't checked.", "levels_above_valence_band": {"(+2/+1)": {"VASP_eV": 1.95, "dft_eV": 1.97, "difference_as_percent_of_the_gap": 0.2}, "(+1/0)": {"VASP_eV": 3.11, "dft_eV": 3.17, "difference_as_percent_of_the_gap": 0.8}, "(0/−1)": {"VASP_eV": 4.4, "dft_eV": 4.45, "difference_as_percent_of_the_gap": 0.7}, "(−1/−4)": {"VASP_eV": 6.58, "dft_eV": 6.61, "difference_as_percent_of_the_gap": 0.4}}, "formation_energy_from_the_elements_in_mid_gap": {"VASP_eV": 7.32, "dft_eV": 7.04, "difference_as_percent": -3.8}, "search_by_charge": {"+2": "It found no state more than 0.05 eV lower.", "+1": "It found no state more than 0.05 eV lower.", "0": "It found no state more than 0.05 eV lower.", "−1": "It found no state more than 0.05 eV lower.", "−4": "It found no state more than 0.05 eV lower."}}, "g0w0": {"method": "Our DFT code ran G₀W₀ from r²SCAN, without spin–orbit coupling, on the host's own cell, with a k-mesh of 3×3×3, and on the defect's closed shells, with the supercell's 96 sites and one k-point. A closed shell's quasiparticle gives the level with the atoms held, and our own code corrects that for the cell's size, taking its charge as a point. VASP's energy of the relaxation that follows is added where an electron leaves, and subtracted where one arrives. A level that takes several electrons at once is the mean of its steps. These levels weren't converged in the cell's size or checked against measurements, and a d or f level can depend strongly on the functional from which G₀W₀ starts.", "host's_gap_eV": 8.12, "levels": {"(+2/+1)": {"r²SCAN's_level_as_percent_of_HSE06's_gap": 27, "G₀W₀'s_level_above_its_valence_band_eV": 2.08, "as_percent_of_its_gap": 26, "steps": [{"from_charge": 2, "to_charge": 1, "G₀W₀'s_level_with_the_atoms_held_eV": 2.85, "r²SCAN's_relaxation_energy_eV": 0.75, "change_in_a_larger_supercell_eV": -0.01}]}}}}, "HSE06": {"method": {"name": "HSE06 supercell at one k-point, with the atoms relaxed from where r²SCAN left them after a search in PBEsol, and corrected for its size, with r²SCAN's changes of energy in a larger supercell of 252 atoms", "program": "Our DFT code, after the semilocal runs in VASP 6.6.1, with our own scripts for the search, the relaxations and the size correction", "known_error": "As it's run here, against 33 measured levels of 4d and 5d metals on a site (21 in Si or Ge), this method was 0.12 eV off on average, or 10% of the gap (32% at worst), and mostly too high, where guessing mid-gap is 26% off. Any that it didn't find in the gap (6) count as at its edge. That passed our mark. The tests of the method as it's run here weren't blind: the calculation, and our rules for which values count, were refined after results on those cases had been seen, though nothing was fitted to them."}, "values": {"host_band_gap_eV": 7.25, "stable_charges": [2, 1, 0, -1, -4], "further_charges_may_be_stable": true, "transition_levels": [{"charges": "+2/+1", "above_valence_band_eV": 1.64, "below_conduction_band_eV": 5.61}, {"charges": "+1/0", "above_valence_band_eV": 2.97, "below_conduction_band_eV": 4.28}, {"charges": "0/-1", "above_valence_band_eV": 4.35, "below_conduction_band_eV": 2.89}, {"charges": "-1/-4", "above_valence_band_eV": 6.7, "below_conduction_band_eV": 0.55}], "capture_of_a_carrier": {"charge_before": 1, "captures": "electron", "zero_phonon_line_eV": 4.28, "relaxation_energy_eV": 1.55, "mean_phonon_energy_meV": 64, "huang_rhys_factor": 24.2, "classical_barrier_to_nonradiative_capture_eV": 1.2, "emission_peak_if_radiative_eV": 2.73, "emission_width_at_300_K_eV": 0.81}}}, "DD-RSH-CAM": {"method": {"name": "DD-RSH-CAM supercell at one k-point, with the atoms relaxed from where r²SCAN left them after a search in PBEsol, and corrected for its size, with r²SCAN's changes of energy in a larger supercell of 252 atoms", "program": "Our DFT code, after the semilocal runs in VASP 6.6.1, with our own scripts for the search, the relaxations and the size correction", "known_error": "As it's run here, against 31 measured levels of 4d and 5d metals on a site (21 in Si or Ge), this method was 0.17 eV off on average, or 13% of the gap (32% at worst), and mostly too high, where guessing mid-gap is 25% off. Any that it didn't find in the gap (6) count as at its edge. That passed our mark. It gave no value for 2 more. The tests of the method as it's run here weren't blind: the calculation, and our rules for which values count, were refined after results on those cases had been seen, though nothing was fitted to them."}, "values": {"host_band_gap_eV": 8.89, "stable_charges": [2, 1, 0, -1, -4], "further_charges_may_be_stable": true, "transition_levels": [{"charges": "+2/+1", "above_valence_band_eV": 2.22, "below_conduction_band_eV": 6.68}, {"charges": "+1/0", "above_valence_band_eV": 3.59, "below_conduction_band_eV": 5.3}, {"charges": "0/-1", "above_valence_band_eV": 5.04, "below_conduction_band_eV": 3.85}, {"charges": "-1/-4", "above_valence_band_eV": 7.93, "below_conduction_band_eV": 0.96}], "capture_of_a_carrier": {"charge_before": -1, "captures": "hole", "zero_phonon_line_eV": 5.04, "relaxation_energy_eV": 1.39, "mean_phonon_energy_meV": 73, "huang_rhys_factor": 19.1, "classical_barrier_to_nonradiative_capture_eV": 2.41, "emission_peak_if_radiative_eV": 3.66, "emission_width_at_300_K_eV": 0.79}}}}, "agreement": "The functionals r²SCAN, HSE06 and DD-RSH-CAM agree that this defect can turn positive (a donor level) or negative (an acceptor level), and that it is stable at a charge of +2, +1, 0, −1 and −4. A level counts here however deep it is, and needn't dope the crystal. Further charges may be stable in each. Of the levels that can be compared, (+2/+1) differs most: r²SCAN, HSE06 and DD-RSH-CAM put it 27%, 23% and 25% of the way up their gaps, and differ by 4% of the gap. These results aren't independent: the hybrids start from r²SCAN's structures and spins, or from each other's, and try no other charge, and r²SCAN takes HSE06's band edges.", "formation_energy_from_the_elements_in_mid_gap": {"about": "The guest comes from its element at 0 K, and any atom that it replaces returns to its own, so no compound limits their chemical potentials. The Fermi level is in the middle of HSE06's gap, and each method has its own lowest charge there. The elements have r²SCAN's structures and magnetic orders in each method, but for weak moments and moves worth under 0.05 eV, and any change that r²SCAN found in a larger supercell is added in each. Unless it's noted otherwise, the r²SCAN and rev-vdW-DF2 values are VASP's, shifted by our DFT code's difference from it on single points in r²SCAN. The HSE06 value comes from the same code and supercells as its levels, with no dispersion forces. The rev-vdW-DF2 value comes from single points in VASP on r²SCAN's structures and spins, at each charge within 0.5 eV of the lowest in r²SCAN. HSE06's and rev-vdW-DF2's formation energies haven't been checked against measurements. HSE06's value rests on elemental Hf and Mo, and a hybrid is poorly suited to a metal with partly filled d bands. The shift of VASP's values is 0.28 eV downwards.", "r²SCAN": {"program": "VASP, shifted towards our DFT code", "charge": 0, "energy_eV": 7.04}, "HSE06": {"program": "our DFT code", "charge": 0, "energy_eV": 6.92, "by_charge_with_fermi_level_at_valence_band_top_eV": {"+2": 2.31, "+1": 3.95, "0": 6.92, "−1": 11.27, "−4": 31.36}}, "rev-vdW-DF2": {"program": "VASP, shifted towards our DFT code", "charge": 0, "energy_eV": 7.07}, "agreement": {"on_the_sign": "they agree", "spread_eV": 0.15, "spread_as_percent_of_the_mean_size": 2}}, "explaining_quantities": {"about": "These are for the first supercell, and the charges that came out stable, except those whose energy is only an estimate. Each functional relaxes from the last one's structure, and stops once it's predicted to gain under 8 meV more (16 in r²SCAN, after its first step), so distances may be a few hundredths of an Å off its own minimum, or still the last one's. One k-point can split bonds that should be equal, by as much as 6% for a soft centre in a narrow gap, and so a splitting of that size doesn't show a real distortion. A guest's move off its site may be false too. Orbitals are Kohn–Sham ones at the supercell's one k-point, which misses the band edges, and count from that functional's own valence-band top with no correction for the cell's charge, so they aren't transition levels. The nearest atoms needn't all be bonded.", "host_band_edges_on_r²SCAN's_structure_with_the_mean_potentials_aligned": {"r²SCAN": {"valence_band_top_eV": 0.0, "conduction_band_bottom_eV": 5.95}, "HSE06": {"valence_band_top_eV": -0.82, "conduction_band_bottom_eV": 6.43}}, "host_static_permittivity_in_r²SCAN_principal_values": [11.6, 11.6, 11.6], "r²SCAN": {"moments_and_shares": "within VASP's atomic spheres", "nearest_atoms_of_the_replaced_atom_Å": {"O": [2.11, 2.11, 2.11, 2.11, 2.26, 2.26, 2.26, 2.26]}, "by_charge": {"+2": {"no_atom_moved_in_this_functional": true, "nearest_atoms_Å": {"O": [1.99, 1.99, 1.99, 1.99, 2.16, 2.16, 2.16, 2.16]}, "guest_off_its_site_Å": 0.0, "largest_move_of_a_host_atom_Å": 0.13, "the_cell's_moment_μB": 0, "highest_filled_orbital": {"eV": -0.07, "percent_on_the_guest": 0}, "lowest_empty_orbital": {"eV": 1.68, "percent_on_the_guest": 72}}, "+1": {"nearest_atoms_Å": {"O": [2.07, 2.07, 2.07, 2.07, 2.16, 2.16, 2.16, 2.16]}, "guest_off_its_site_Å": 0.0, "largest_move_of_a_host_atom_Å": 0.11, "the_cell's_moment_μB": 1, "moment_on_the_guest_μB": 0.87, "highest_filled_orbital": {"eV": 1.45, "percent_on_the_guest": 71}, "lowest_empty_orbital": {"eV": 3.12, "percent_on_the_guest": 71}}, "0": {"nearest_atoms_Å": {"O": [2.05, 2.1, 2.1, 2.14, 2.14, 2.17, 2.2, 2.71]}, "guest_off_its_site_Å": 0.18, "largest_move_of_a_host_atom_Å": 0.28, "the_cell's_moment_μB": 2, "moment_on_the_guest_μB": 1.74, "highest_filled_orbital": {"eV": 1.96, "percent_on_the_guest": 76}, "lowest_empty_orbital": {"eV": 4.03, "percent_on_the_guest": 73}}, "-1": {"nearest_atoms_Å": {"O": [2.11, 2.12, 2.13, 2.13, 2.2, 2.2, 2.73, 2.74]}, "guest_off_its_site_Å": 0.32, "largest_move_of_a_host_atom_Å": 0.2, "the_cell's_moment_μB": 3, "moment_on_the_guest_μB": 2.59, "highest_filled_orbital": {"eV": 3.15, "percent_on_the_guest": 79}, "lowest_empty_orbital": {"eV": 5.43, "percent_on_the_guest": 75}}, "-4": {"nearest_atoms_Å": {"O": [2.16, 2.16, 2.16, 2.19, 2.5, 2.96, 2.97], "Si": [2.33]}, "guest_off_its_site_Å": 0.58, "largest_move_of_a_host_atom_Å": 1.47, "the_cell's_moment_μB": 2, "moment_on_the_guest_μB": 1.72, "highest_filled_orbital": {"eV": 4.52, "percent_on_the_guest": 70}, "lowest_empty_orbital": {"eV": 5.47, "percent_on_the_guest": 56}}}}, "HSE06": {"moments_and_shares": "Hirshfeld's and Voronoi's, in our DFT code", "nearest_atoms_of_the_replaced_atom_Å": {"O": [2.12, 2.12, 2.12, 2.12, 2.26, 2.26, 2.26, 2.26]}, "by_charge": {"+2": {"nearest_atoms_Å": {"O": [1.97, 1.97, 1.97, 1.97, 2.13, 2.13, 2.14, 2.14]}, "guest_off_its_site_Å": 0.01, "largest_move_of_a_host_atom_Å": 0.16, "the_cell's_moment_μB": 0, "highest_filled_orbital": {"eV": -0.05, "percent_on_the_guest": 0}, "lowest_empty_orbital": {"eV": 2.9, "percent_on_the_guest": 59}}, "+1": {"nearest_atoms_Å": {"O": [2.06, 2.06, 2.06, 2.06, 2.14, 2.14, 2.14, 2.14]}, "guest_off_its_site_Å": 0.0, "largest_move_of_a_host_atom_Å": 0.12, "the_cell's_moment_μB": 1, "moment_on_the_guest_μB": 0.83, "highest_filled_orbital": {"eV": 1.28, "percent_on_the_guest": 54}, "lowest_empty_orbital": {"eV": 4.53, "percent_on_the_guest": 60}}, "0": {"nearest_atoms_Å": {"O": [2.03, 2.09, 2.09, 2.11, 2.11, 2.16, 2.18, 2.71]}, "guest_off_its_site_Å": 0.18, "largest_move_of_a_host_atom_Å": 0.27, "the_cell's_moment_μB": 2, "moment_on_the_guest_μB": 1.65, "highest_filled_orbital": {"eV": 1.92, "percent_on_the_guest": 61}, "lowest_empty_orbital": {"eV": 5.59, "percent_on_the_guest": 62}}, "-1": {"nearest_atoms_Å": {"O": [2.1, 2.1, 2.1, 2.1, 2.2, 2.2, 2.73], "Si": [2.73]}, "guest_off_its_site_Å": 0.33, "largest_move_of_a_host_atom_Å": 0.19, "the_cell's_moment_μB": 3, "moment_on_the_guest_μB": 2.47, "highest_filled_orbital": {"eV": 3.26, "percent_on_the_guest": 69}, "lowest_empty_orbital": {"eV": 7.02, "percent_on_the_guest": 50}}, "-4": {"nearest_atoms_Å": {"O": [2.15, 2.15, 2.16, 2.17, 2.53, 2.98, 2.99], "Si": [2.31]}, "guest_off_its_site_Å": 0.61, "largest_move_of_a_host_atom_Å": 1.49, "the_cell's_moment_μB": 2, "moment_on_the_guest_μB": 1.65, "highest_filled_orbital": {"eV": 4.86, "percent_on_the_guest": 53}, "lowest_empty_orbital": {"eV": 6.69, "percent_on_the_guest": 41}}}}, "DD-RSH-CAM": {"moments_and_shares": "Hirshfeld's and Voronoi's, in our DFT code", "nearest_atoms_of_the_replaced_atom_Å": {"O": [2.13, 2.13, 2.13, 2.13, 2.26, 2.26, 2.26, 2.26]}, "by_charge": {"+2": {"nearest_atoms_Å": {"O": [1.96, 1.96, 1.96, 1.96, 2.13, 2.13, 2.13, 2.13]}, "guest_off_its_site_Å": 0.0, "largest_move_of_a_host_atom_Å": 0.18, "the_cell's_moment_μB": 0, "highest_filled_orbital": {"eV": -0.04, "percent_on_the_guest": 0}, "lowest_empty_orbital": {"eV": 4.4, "percent_on_the_guest": 61}}, "+1": {"nearest_atoms_Å": {"O": [2.06, 2.06, 2.06, 2.07, 2.13, 2.13, 2.13, 2.13]}, "guest_off_its_site_Å": 0.0, "largest_move_of_a_host_atom_Å": 0.13, "the_cell's_moment_μB": 1, "moment_on_the_guest_μB": 0.87, "highest_filled_orbital": {"eV": 0.97, "percent_on_the_guest": 50}, "lowest_empty_orbital": {"eV": 6.09, "percent_on_the_guest": 60}}, "0": {"nearest_atoms_Å": {"O": [2.04, 2.1, 2.11, 2.11, 2.11, 2.17, 2.18, 2.72]}, "guest_off_its_site_Å": 0.19, "largest_move_of_a_host_atom_Å": 0.27, "the_cell's_moment_μB": 2, "moment_on_the_guest_μB": 1.7, "highest_filled_orbital": {"eV": 1.57, "percent_on_the_guest": 59}, "lowest_empty_orbital": {"eV": 7.14, "percent_on_the_guest": 63}}, "-1": {"nearest_atoms_Å": {"O": [2.09, 2.09, 2.1, 2.1, 2.22, 2.22, 2.73], "Si": [2.73]}, "guest_off_its_site_Å": 0.33, "largest_move_of_a_host_atom_Å": 0.19, "the_cell's_moment_μB": 3, "moment_on_the_guest_μB": 2.51, "highest_filled_orbital": {"eV": 3.05, "percent_on_the_guest": 68}, "lowest_empty_orbital": {"eV": 8.79, "percent_on_the_guest": 35}}, "-4": {"nearest_atoms_Å": {"O": [2.13, 2.14, 2.14, 2.2, 2.67, 3.0], "Si": [2.37], "Hf": [2.86]}, "guest_off_its_site_Å": 0.66, "largest_move_of_a_host_atom_Å": 1.49, "the_cell's_moment_μB": 2, "moment_on_the_guest_μB": 1.77, "highest_filled_orbital": {"eV": 5.08, "percent_on_the_guest": 51}, "lowest_empty_orbital": {"eV": 8.11, "percent_on_the_guest": 33}}}}}, "structure": {"host": {"relaxed_in": "r²SCAN", "relaxed_by": "our DFT code", "origin_choice": 2, "cell": {"a": 6.581, "c": 5.971}, "sites": [["Hf", "4a", 0, 0.75, 0.125], ["Si", "4b", 0, 0.25, 0.375], ["O", "16h", 0, 0.0654, 0.1948]], "starting_structure": "a measured one from the Crystallography Open Database"}, "defect_in_r²SCAN": {"supercell_vectors_Å": [[6.581, -6.581, 5.971], [6.581, 6.581, 5.971], [-6.581, -6.581, 5.971]], "the_16_nearest_atoms_from_the_guest_by_charge_Å": {"+2": [["O", 1.94, 0.0, -0.43], ["O", -1.94, 0.0, -0.44], ["O", 0.0, 1.94, 0.44], ["O", 0.0, -1.94, 0.44], ["O", 0.0, 1.17, -1.81], ["O", 0.0, -1.17, -1.81], ["O", 1.17, 0.0, 1.82], ["O", -1.17, 0.0, 1.82], ["Si", 0.0, 0.0, -2.97], ["Si", 0.0, 0.0, 2.98], ["Si", 3.24, 0.0, -1.49], ["Si", -3.24, 0.0, -1.49], ["Si", 0.0, -3.24, 1.5], ["Si", 0.0, 3.24, 1.5], ["Hf", 0.0, -3.33, -1.52], ["Hf", 0.0, 3.33, -1.52]], "+1": [["O", 0.0, 2.02, 0.42], ["O", 2.02, 0.0, -0.42], ["O", 0.0, -2.02, 0.42], ["O", -2.03, 0.0, -0.42], ["O", 1.17, 0.0, 1.81], ["O", 0.0, -1.17, -1.81], ["O", -1.18, 0.0, 1.81], ["O", 0.0, 1.18, -1.81], ["Si", 0.0, 0.0, 2.96], ["Si", 0.0, 0.0, -2.96], ["Si", 0.0, -3.26, 1.5], ["Si", 0.0, 3.26, 1.49], ["Si", 3.26, 0.0, -1.5], ["Si", -3.27, 0.0, -1.5], ["Hf", 3.31, 0.0, 1.49], ["Hf", 0.0, -3.31, -1.49]], "0": [["O", 2.03, 0.0, -0.27], ["O", -0.11, -2.03, 0.53], ["O", -0.11, 2.03, 0.53], ["O", -0.1, -1.2, -1.77], ["O", -0.11, 1.2, -1.77], ["O", -2.16, 0.0, -0.22], ["O", 1.0, 0.0, 1.96], ["O", -1.49, 0.01, 2.27], ["Si", -0.1, 0.0, -2.88], ["Si", -0.16, 0.0, 3.12], ["Si", 3.23, 0.0, -1.37], ["Hf", 3.17, 0.0, 1.63], ["Hf", -0.11, -3.31, -1.35], ["Hf", -0.11, 3.31, -1.35], ["Si", -3.35, 0.0, -1.33], ["Si", -0.11, -3.24, 1.62]], "-1": [["O", 0.0, -2.11, 0.09], ["O", 0.0, 2.12, 0.09], ["O", -1.26, 0.0, 1.72], ["O", 1.26, 0.0, 1.72], ["O", 2.09, 0.0, -0.71], ["O", -2.09, 0.0, -0.71], ["O", 0.0, 1.31, -2.39], ["O", 0.0, -1.31, -2.4], ["Si", 0.0, 0.0, 2.75], ["Si", 0.0, 0.0, -3.3], ["Hf", 3.3, 0.0, 1.16], ["Hf", -3.3, 0.0, 1.16], ["Si", 0.0, -3.3, 1.18], ["Si", 0.0, 3.31, 1.18], ["Hf", 0.0, -3.24, -1.81], ["Hf", 0.0, 3.25, -1.81]], "-4": [["O", 0.0, 1.94, 0.93], ["O", 2.15, -0.13, 0.19], ["O", -2.15, -0.12, 0.19], ["O", -0.08, -1.55, -1.55], ["Si", 0.03, 0.06, -2.33], ["O", -0.02, -2.32, 0.93], ["O", 1.31, -0.17, 2.65], ["O", -1.32, -0.15, 2.65], ["Hf", -0.03, 2.95, -0.98], ["O", 0.27, 1.72, -2.63], ["Si", 3.29, -0.15, -0.94], ["Si", -3.3, -0.16, -0.93], ["Hf", -0.01, -3.41, -0.92], ["Si", -0.01, -0.18, 3.55], ["Si", -0.01, 3.11, 2.05], ["O", -1.21, -0.16, -3.53]]}}}, "notes": {"on all the methods": ["Charges from +2 to −4 were calculated, in a supercell of 96 atoms whose images lie 11.1 Å apart. There, at one mean-value k-point, away from Γ, VASP relaxed 101 defect structures with PBEsol, and then, with r²SCAN, the best at each charge that the defect held. A relaxation stops, often at its first step in the second functional, once it is predicted to gain under 4 meV more in the first or 8 meV in the second (16 after its first step), and that gain is counted. One that runs out of steps may have up to 50 meV left. The size correction (after Kumagai and Oba) uses a static permittivity of 11.6. Of the structures in PBEsol, 52 began from random distortions, at charges of +2, +1, 0, −1, −2, −3 and −4, and three of these came to no usable end. Where PBEsol left other forms near the best there, the lowest few were relaxed in r²SCAN too. Last, 15 in PBEsol began from the best structure of a nearby charge. That stage, with its finds carried to nearby charges, lowered the first supercell's own state by 1.03 eV at −4.", "Only the nearest neighbours are listed, so longer bonds may be left out.", "Every value leaves out spin–orbit coupling, which in r²SCAN hardly changes the host's gap.", "The host was relaxed with its symmetry kept. On a coarser k-mesh that both codes took, VASP's gap with the supercell's PAW files differs from our DFT code's in HSE06 by −0.108 eV (−1.5%), and in DD-RSH-CAM by −0.195 eV (−2.2%). The conduction-band bottom is set by our DFT code's gap, so depths below it from VASP's cells would change by as much against VASP's own.", "DD-RSH-CAM's share of exact exchange comes from the electronic permittivity in r²SCAN, and wasn't made self-consistent. Fitted to the screening in the random-phase approximation on r²SCAN's bands, its inverse range is 1.49 Å⁻¹.", "The search can still miss a lower structure. In 91 settled defects of a random sample, twelve further random starting structures at each charge that they held lowered the least energy at some Fermi level by over 0.1 eV in 11, in r²SCAN's first supercell. The median of those falls was 0.4 eV (17% of the gap), and the largest 1.9 eV. Counting unstable charges too, 27 of 424 states fell by over 0.1 eV. This record's values include no such further random structures.", "To scale any error here, 0.1 eV is 1.4% of this crystal's gap in HSE06. The tests and other runs of ours that the methods' notes cite mostly used earlier builds of the programs."], "on r²SCAN": ["Aligned by the mean electrostatic potential, HSE06's valence-band top lies 0.82 eV below r²SCAN's, and its conduction-band bottom 0.48 eV above r²SCAN's, whose gap is 5.95 eV with the supercell's settings. Unless it is said below, a deep level stays put while those edges move, so its depth changes by that edge's shift.", "With r²SCAN, VASP also relaxed the states that are stable or nearly so in a larger supercell, of 252 atoms whose images lie 14.5 Å apart, and corrected them likewise. That changed their energies by 0.00 eV at +2, −0.01 eV at +1, 0.00 eV at 0, +0.03 eV at −1, +0.02 eV at −2, 0.00 eV at −3 and 0.00 eV at −4. The results include those changes, while the structures and the relaxation that follows a capture are the first cell's. Any other charge takes the change of the nearest one that was repeated. Counting from the valence-band top, the first cell alone gave (+2/+1) at 1.96 eV; (+1/0) at 3.11 eV; (0/−1) at 4.36 eV; (−1/−4) at 6.59 eV.", "The level (−1/−4) takes more than one electron at once (negative U), and there the charge −2 lies 0.07 eV higher and −3 lies 0.20 eV higher.", "At a charge of +2, it has 8 O at 1.99 to 2.16 Å, where Hf had 8 O at 2.12 to 2.26 Å. At a charge of +1, with one unpaired electron and 85% of the atoms' spin on one Mo, it has 8 O at 2.07 to 2.16 Å, where Hf had 8 O at 2.12 to 2.26 Å. At a charge of 0, with two unpaired electrons and 91% of the atoms' spin on one Mo, it has 7 O at 2.05 to 2.20 Å, where Hf had 8 O at 2.12 to 2.26 Å (of which 1 O is now 2.71 Å away). At a charge of −1, with three unpaired electrons and 92% of the atoms' spin on one Mo, it has 6 O at 2.11 to 2.20 Å, where Hf had 8 O at 2.12 to 2.26 Å (of which 2 O are now 2.73 Å away), and lies 0.3 Å off the site. At a charge of −4, with two unpaired electrons and 87% of the atoms' spin on one Mo, it has 5 O at 2.16 to 2.50 Å and 1 Si at 2.33 Å, where Hf had 8 O at 2.12 to 2.26 Å (of which 3 O are now 2.96 to 3.15 Å away), and lies 0.6 Å off the site, and one O atom has moved 1.5 Å away from the defect's site.", "At a charge of +1 the defect can capture an electron from the conduction-band bottom, which frees 4.14 eV. The atoms then move, by 2.9 amu^½ Å in mass-weighted distance, and give 1.44 eV to phonons, so the emission peaks at 2.70 eV. Of that relaxation, 0.35 eV is the correction for the cell's size, mostly for the ions' polarisation beyond it. The motion and its forces are only those within the cell. By the forces that set off that motion, the phonons' mean energy is 62 meV, and so the Huang–Rhys factor is 23. That makes the band 0.70 eV wide at half its height in the cold, and 0.77 eV at 300 K. The two states' parabolas cross 1.3 eV up, which is the classical barrier to capture without light. Any error in HSE06's gap passes into these energies. Stiff modes rule the phonons' mean energy, so the Huang–Rhys factor is a lower bound. This isn't the light of a transition within Mo's own d or f shells, which wasn't calculated. The electron is taken from its band's edge, though by this method it first traps itself in this crystal, by 0.55 eV, which would lower the zero-phonon line by as much. In our tests of an earlier version of this method in GaN, emission peaks were 0.15 to 0.9 eV too low, or 4 to 26% of its gap.", "Where Mo has a partly filled d or f shell, its levels are less sure, since r²SCAN misplaces such a shell. The search stops at a charge of −4, though the defect may have room for more electrons. So a level may be missing, and the formation energy too high where the Fermi level is high.", "O₂ is taken as no richer than at 1000 K and 1 bar, and all else is at 0 K. With the Fermi level less than 1.67 eV above the valence-band top, or less than 1.12 eV below the conduction-band bottom, its energy is below zero, so it would form until it had pushed the Fermi level back.", "The size correction reaches 1.8 eV in the first supercell, so the energy at a charge of −4 is less sure. By this method, the last electron at a charge of −4 is bound hardly more deeply, if at all, than one that traps itself in the perfect crystal, which gains 0.55 eV with its self-interaction avoided. So it may belong or pass to the host, and that charge may not be stable. HSE06 often makes so wide a gap too narrow, by a few tenths of an eV or, in the widest, by over 2 eV, so levels may lie further from one edge or both than is given, and one just inside the true gap may be missed. The edges' error also passes into the formation energies of charged states, and of those with a shallow or localised carrier.", "The chemical potentials rest on energies at 0 K in r²SCAN, by our DFT code, of the elements, the host and any competing phases, each relaxed within its symmetry and searched for lower magnetic states in small cells. Those phases were picked from lists of known and predicted crystals by earlier calculations and learned potentials' estimates, so one may have been missed. Unmeasured cells that seem to be only the host with a little of the guest weren't counted.", "The formation energy depends only on the difference between the two chemical potentials, and other pairs may give the same."], "on HSE06": ["Our DFT code then relaxed the perfect cell and eight of the defect's structures in HSE06, on the same lattice. The perfect cell's atoms moved by up to 0.01 Å, which gained 0.07 eV, and the defect's structures were given the same moves beforehand. The valence-band top and the gap of 7.24 eV are HSE06's by our DFT code for the crystal's own cell, whose atoms were relaxed likewise, but on a k-mesh and with its symmetry kept. That hardly changed the gap.", "At each structure's end our DFT code searched for a lower electronic state, with the net spin free. The atoms were held in that search, so it can miss a state that is lower only once they have moved. For the states that count it found none more than 0.03 eV lower.", "With r²SCAN, VASP also relaxed the states that are stable or nearly so in a larger supercell, of 252 atoms whose images lie 14.5 Å apart, and corrected them likewise. That changed their energies by 0.00 eV at +2, −0.01 eV at +1, 0.00 eV at 0, +0.03 eV at −1, +0.02 eV at −2, 0.00 eV at −3 and 0.00 eV at −4. HSE06 wasn't run in that cell, and its energies at those charges are given the same changes. Any other charge takes the change of the nearest one that was repeated.", "As the Fermi level rises through the gap, the defect's charge goes from +2 to +1, then 0, then −1, then −4. (+2/+1) lies 1.64 eV above the valence-band top and 5.61 eV below the conduction-band bottom. (+1/0) lies 2.97 eV above the valence-band top and 4.28 eV below the conduction-band bottom. (0/−1) lies 4.35 eV above the valence-band top and 2.89 eV below the conduction-band bottom. (−1/−4) lies 6.70 eV above the valence-band top and 0.55 eV below the conduction-band bottom. It takes more than one electron at once (negative U), and there the charge −2 lies 0.08 eV higher and −3 lies 0.27 eV higher.", "Counting from the valence-band top, the study from r²SCAN's energies, in the same gap, has (+2/+1) at 1.95 eV; (+1/0) at 3.11 eV; (0/−1) at 4.40 eV; (−1/−4) at 6.58 eV.", "At a charge of +2, it has 8 O at 1.97 to 2.14 Å, where Hf had 8 O at 2.12 to 2.26 Å. At a charge of +1, with one unpaired electron and 80% of the atoms' spin on one Mo, it has 8 O at 2.06 to 2.14 Å, where Hf had 8 O at 2.12 to 2.26 Å. At a charge of 0, with two unpaired electrons and 83% of the atoms' spin on one Mo, it has 7 O at 2.03 to 2.18 Å, where Hf had 8 O at 2.12 to 2.26 Å (of which 1 O is now 2.71 Å away). At a charge of −1, with three unpaired electrons and 82% of the atoms' spin on one Mo, it has 6 O at 2.10 to 2.20 Å, where Hf had 8 O at 2.12 to 2.26 Å (of which 2 O are now 2.73 Å away), and lies 0.3 Å off the site. At a charge of −4, with two unpaired electrons and 80% of the atoms' spin on one Mo, it has 5 O at 2.15 to 2.53 Å and 1 Si at 2.31 Å, where Hf had 8 O at 2.12 to 2.26 Å (of which 3 O are now 2.98 to 3.14 Å away), and lies 0.6 Å off the site, and one O atom has moved 1.5 Å away from the defect's site.", "The defect's own relaxation in HSE06 gained 0.06 eV at +2, 0.05 eV at +1, 0.04 eV at 0, 0.04 eV at −1, 0.04 eV at −2, 0.03 eV at −3 and 0.04 eV at −4.", "At a charge of +1 the defect can capture an electron from the conduction-band bottom, which frees 4.28 eV. The atoms then move, by 2.9 amu^½ Å in mass-weighted distance, and give 1.55 eV to phonons, so the emission peaks at 2.73 eV. Of that relaxation, 0.35 eV is the correction for the cell's size, mostly for the ions' polarisation beyond it. The motion and its forces are only those within the cell. By the forces that set off that motion, the phonons' mean energy is 64 meV, and so the Huang–Rhys factor is 24. That makes the band 0.74 eV wide at half its height in the cold, and 0.81 eV at 300 K. The two states' parabolas cross 1.2 eV up, which is the classical barrier to capture without light. Any error in HSE06's gap passes into these energies. Stiff modes rule the phonons' mean energy, so the Huang–Rhys factor is a lower bound. This isn't the light of a transition within Mo's own d or f shells, which wasn't calculated. This hybrid's light, as it's calculated here, wasn't checked against measurement.", "Where Mo has a partly filled d or f shell, its levels are less sure, since its starting structures and spins come from semilocal functionals, and a hybrid too can misplace such a shell. The search stops at a charge of −4, though the defect may have room for more electrons. So a level may be missing where the Fermi level is high.", "In the study in r²SCAN, the last electron at a charge of −4 is bound hardly more deeply, if at all, than one that traps itself in the perfect crystal, which gains 0.55 eV with its self-interaction avoided. So it may belong or pass to the host, and that charge may not be stable. HSE06 often makes so wide a gap too narrow, by a few tenths of an eV or, in the widest, by over 2 eV, so levels may lie further from one edge or both than is given, and one just inside the true gap may be missed."], "on DD-RSH-CAM": ["Our DFT code then relaxed the perfect cell and eight of the defect's structures in DD-RSH-CAM, on the same lattice. The perfect cell's atoms moved by up to 0.01 Å, which gained 0.30 eV, and the defect's structures were given the same moves beforehand. The valence-band top and the gap of 8.89 eV are DD-RSH-CAM's by our DFT code for the crystal's own cell, whose atoms were relaxed likewise, but on a k-mesh and with its symmetry kept. That narrowed the gap by 0.03 eV. DD-RSH-CAM's share of exact exchange falls from 100% at short range to 27% at long range, which is the inverse of the crystal's electronic permittivity, and is half way between at 0.3 Å. Where a band edge is made of d levels whose shell isn't full, DD-RSH-CAM's gap can be far too wide: by 1 to 3 eV in the monoxides from MnO to NiO (Liu et al., 2020, J. Phys.: Condens. Matter 32, 015502). In our tests it is 0.7 eV too wide in TiO₂, whose shell is empty, and in LiCoO₂, whose cobalt has no moment, it is 6.5 eV where HSE06 gives 4.2.", "At each structure's end our DFT code searched for a lower electronic state, with the net spin free. The atoms were held in that search, so it can miss a state that is lower only once they have moved. For the states that count it found none more than 0.03 eV lower.", "With r²SCAN, VASP also relaxed the states that are stable or nearly so in a larger supercell, of 252 atoms whose images lie 14.5 Å apart, and corrected them likewise. That changed their energies by 0.00 eV at +2, −0.01 eV at +1, 0.00 eV at 0, +0.03 eV at −1, +0.02 eV at −2, 0.00 eV at −3 and 0.00 eV at −4. DD-RSH-CAM wasn't run in that cell, and its energies at those charges are given the same changes. Any other charge takes the change of the nearest one that was repeated.", "As the Fermi level rises through the gap, the defect's charge goes from +2 to +1, then 0, then −1, then −4. (+2/+1) lies 2.22 eV above the valence-band top and 6.68 eV below the conduction-band bottom. (+1/0) lies 3.59 eV above the valence-band top and 5.30 eV below the conduction-band bottom. (0/−1) lies 5.04 eV above the valence-band top and 3.85 eV below the conduction-band bottom. (−1/−4) lies 7.93 eV above the valence-band top and 0.96 eV below the conduction-band bottom. It takes more than one electron at once (negative U), and there the charge −2 lies 0.10 eV higher and −3 lies 0.41 eV higher.", "Counting from the valence-band top, the study from r²SCAN's energies, in HSE06's gap of 7.2 eV, has (+2/+1) at 1.95 eV; (+1/0) at 3.11 eV; (0/−1) at 4.40 eV; (−1/−4) at 6.58 eV. That puts (+2/+1) 5.30 eV, (+1/0) 4.14 eV, (0/−1) 2.85 eV and (−1/−4) 0.67 eV below HSE06's conduction-band bottom.", "At a charge of +2, it has 8 O at 1.96 to 2.13 Å, where Hf had 8 O at 2.13 to 2.26 Å. At a charge of +1, with one unpaired electron and 81% of the atoms' spin on one Mo, it has 8 O at 2.06 to 2.13 Å, where Hf had 8 O at 2.13 to 2.26 Å. At a charge of 0, with two unpaired electrons and 85% of the atoms' spin on one Mo, it has 7 O at 2.04 to 2.18 Å, where Hf had 8 O at 2.13 to 2.26 Å (of which 1 O is now 2.72 Å away). At a charge of −1, with three unpaired electrons and 84% of the atoms' spin on one Mo, it has 6 O at 2.09 to 2.22 Å, where Hf had 8 O at 2.13 to 2.26 Å (of which 2 O are now 2.74 Å away), and lies 0.3 Å off the site. At a charge of −4, with two unpaired electrons and 84% of the atoms' spin on one Mo, it has 4 O at 2.13 to 2.20 Å and 1 Si at 2.37 Å, where Hf had 8 O at 2.13 to 2.26 Å (of which 4 O are now 2.67 to 3.07 Å away), and lies 0.7 Å off the site, and one O atom has moved 1.5 Å away from the defect's site.", "The defect's own relaxation in DD-RSH-CAM gained 0.13 eV at +2, 0.07 eV at +1, 0.04 eV at 0, 0.03 eV at −1, 0.13 eV at −2, 0.03 eV at −3 and 0.12 eV at −4.", "At a charge of −1 the defect can capture a hole from the valence-band top, which frees 5.04 eV. The atoms then move, by 3.1 amu^½ Å in mass-weighted distance, and give 1.39 eV to phonons, so the emission peaks at 3.66 eV. Of that relaxation, 0.37 eV is the correction for the cell's size, mostly for the ions' polarisation beyond it. The motion and its forces are only those within the cell. By the forces that set off that motion, the phonons' mean energy is 73 meV, and so the Huang–Rhys factor is 19. That makes the band 0.75 eV wide at half its height in the cold, and 0.79 eV at 300 K. The two states' parabolas cross 2.4 eV up, which is the classical barrier to capture without light. Any error in DD-RSH-CAM's gap passes into these energies. Stiff modes rule the phonons' mean energy, so the Huang–Rhys factor is a lower bound. This isn't the light of a transition within Mo's own d or f shells, which wasn't calculated. This hybrid's light, as it's calculated here, wasn't checked against measurement.", "Where Mo has a partly filled d or f shell, its levels are less sure, since its starting structures and spins come from semilocal functionals, and a hybrid too can misplace such a shell. The search stops at a charge of −4, though the defect may have room for more electrons. So a level may be missing where the Fermi level is high.", "In the study in r²SCAN, the last electron at a charge of −4 is bound hardly more deeply, if at all, than one that traps itself in the perfect crystal, which gains 0.55 eV with its self-interaction avoided. So it may belong or pass to the host, and that charge may not be stable."]}, "run_times": ["HSE06 single point, with a search for lower states, in our DFT code, 2 runs (96 atoms): 658 to 2,169 s each on 8 vCPUs (AMD EPYC, Intel Xeon).", "HSE06 relaxation, with a search for lower states, in our DFT code, 10 runs (96 atoms): 410 to 7,821 s each on 8 vCPUs (AMD EPYC, Intel Xeon).", "HSE06 band edges of the host in our DFT code (12 atoms): 18 s on 16 vCPUs (AMD EPYC).", "HSE06 relaxation of the host's own cell in our DFT code (12 atoms): 39 s on 8 vCPUs (AMD EPYC).", "HSE06 band edges of the host in our DFT code (12 atoms): 88 s on 8 vCPUs (Intel Xeon).", "DD-RSH-CAM single point, with a search for lower states, in our DFT code, 2 runs (96 atoms): 839 to 2,382 s each on 8 vCPUs (AMD EPYC, Intel Xeon).", "DD-RSH-CAM relaxation, with a search for lower states, in our DFT code, 10 runs (96 atoms): 620 to 11,766 s each on 8 vCPUs (AMD EPYC, Intel Xeon).", "DD-RSH-CAM band edges of the host in our DFT code (12 atoms): 33 s on 16 vCPUs (AMD EPYC).", "DD-RSH-CAM relaxation of the host's own cell in our DFT code (12 atoms): 637 s on 8 vCPUs (Intel Xeon).", "DD-RSH-CAM band edges of the host in our DFT code (12 atoms): 148 s on 8 vCPUs (Intel Xeon).", "HSE06 single point of a reference in our DFT code, 2 runs (1 to 2 atoms): 21 to 61 s each on 8 vCPUs (AMD EPYC).", "r²SCAN single point, with a search for lower states, in our DFT code, 6 runs (96 atoms): 58 to 230 s each on 8 vCPUs (AMD EPYC, Intel Xeon).", "r²SCAN single point of a reference in our DFT code, 2 runs (1 to 2 atoms): 4 to 7 s each on 8 vCPUs (AMD EPYC).", "G₀W₀ of the host in our DFT code (12 atoms): 10 s on 16 vCPUs (AMD EPYC).", "G₀W₀ of a doped supercell in our DFT code (96 atoms): 137 s on 16 vCPUs (Intel Xeon)."]}